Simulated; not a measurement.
{"film": "amorphous In–Ga oxide (In:Ga = 1:2)", "defect": "two H in an oxygen vacancy", "method": "Plane-wave PAW DFT in VASP 6.6.1, with the potentials In_d, Ga_d_GW, Zn, O and H, at 450 eV, in a periodic amorphous cell of about 72 metal atoms, made self-consistent at the one k-point (¼, ¼, ¼). Each run begins with a rough one in PBEsol, which in a charged cell gives a BRMIX warning, as it starts from neutral atoms. Every run is a single point at a structure that r²SCAN relaxed in our DFT code, in a cell that a learned potential had quenched. A defect's structure is a minimum from a search about one site. It needn't be the lowest there, nor its charge the stable one. The cell has one defect for about 100 O, and a uniform background cancels any charge. Its O are matched to the perfect film's by the least movement, which also names any vacant site, and a distance from the defect is from the nearest of that site and its H. r²SCAN and LAK are meta-GGAs, and HSE06 is a screened hybrid. A quadrupole coupling, as NMR sees it, is C_Q = eQV_zz/h, where V_zz is the largest principal value in size of the electric field gradient at the nucleus, with the atoms at rest and no spin. η is that tensor's asymmetry, from 0 to 1, and near 1 the sign of C_Q means little. Q is 2.85783 for ²H, −25.58 for ¹⁷O, 772 for ¹¹⁵In, 107 for ⁷¹Ga and 122 for ⁶⁷Zn, in mb (Pyykkö, Mol. Phys. 116, 1328, 2018), the last good to 8%. The cores are frozen, so their polarisation is left out. The atoms described are any H, any hydroxyl's O, the nearest metal to any H on metal and, where electrons are trapped, the nearby metal or pair of metals whose spheres gain most s electrons in r²SCAN. Beside an H, those must also match the metals that hold the electrons in our DFT code. If that leaves no O or no metal, the most changed one is added, which is that within 4 Å whose 1s level the defect moves most, up or down. In, Ga and Zn count as bonded to O within 2.65, 2.35 and 2.5 Å, and to H within 2.45, 2.2 and 2.25, and H to O within 1.3. Sites with no such form, which can be most of them, give no value. Two sites that lead to one form count once, and a quantity is over those that have it in all its methods.", "film's_making": "The film is modelled by 8 cubic, periodic and stoichiometric cells of 180 atoms, with no surface and no hydrogen of their own. A learned potential cooled each from a melt, at 10 K/ps from 1,900 to 700 K, at no pressure. r²SCAN relaxed the cells to zero pressure, though a cube keeps a shear stress of about 1 GPa, and aged them: it put a vacancy (neutral, and +2) or a proton at each O, or a hydride beside each metal atom, relaxed, undid that and relaxed again, and kept any form that was over 0.04 eV lower with no O–O or metal–metal bond. A wider search can still find lower ones. A sputtered or ALD film isn't made so, and its structure may differ.", "known_errors": "Against PySCF's r²SCAN with all electrons in 11 small molecules, the gradients at In, Ga and Zn were on average 10 to 12% too small with the usual potentials, and 2 to 4% with semicore ones, which free the next s and p shells. With either they were about 4% too small at O, and 3% too large at H. In four cells of amorphous InGaZnO₄, semicore potentials raised In's by 10%, Ga's by 9% and Zn's by 4%. No value here is corrected for that. In five defects' cells with the usual potentials, a cutoff of 600 eV or four k-points moved an element's in r²SCAN by under 1% on average. No larger cell was tried, and no second code has repeated a film.", "lab_check": "Against seven measured couplings of Zn, Ga and O in crystalline oxides and hydroxides, r²SCAN's median miss was 20%, which misses our bar of 15%, LAK's 20% and HSE06's 18%. r²SCAN's were 20 to 26% too small at three Ga, 43% at the one Zn, and up to 17% too large at three O. With semicore potentials, which we tried afterwards, its median miss was 18%. We found none at In or H, or in a film.", "summary_of": "Quadrupole couplings", "density_g/cm³": 5.82, "cells": 8, "the size of ²H's C_Q at a hydroxyl's H at charge +2, in MHz": {"values": 8, "how_many_of_those_are_of_a_form_that": {"relaxes to another structure in HSE06": 1, "leaves a lasting rearrangement of the film": 1}, "mean": {"r²SCAN": 0.245, "LAK": 0.245, "HSE06": 0.247}, "standard_deviation": {"r²SCAN": 0.034, "LAK": 0.035, "HSE06": 0.034}, "least": {"r²SCAN": 0.189, "LAK": 0.187, "HSE06": 0.19}, "most": {"r²SCAN": 0.283, "LAK": 0.283, "HSE06": 0.285}}, "the size of ²H's C_Q at an H on metal at charge +2, in MHz": {"values": 8, "how_many_of_those_are_of_a_form_that": {"relaxes to another structure in HSE06": 1, "leaves a lasting rearrangement of the film": 1}, "mean": {"r²SCAN": 0.068, "LAK": 0.07, "HSE06": 0.069}, "standard_deviation": {"r²SCAN": 0.017, "LAK": 0.018, "HSE06": 0.017}, "least": {"r²SCAN": 0.038, "LAK": 0.039, "HSE06": 0.04}, "most": {"r²SCAN": 0.092, "LAK": 0.095, "HSE06": 0.094}, "mean_by_the_atom's_neighbours,_or_for_a_hydroxyl's_H_by_its_O's": {"Ga (3 values)": {"r²SCAN": 0.077, "LAK": 0.08, "HSE06": 0.077}, "Ga2 (3 values)": {"r²SCAN": 0.063, "LAK": 0.065, "HSE06": 0.066}}}, "the size of ²H's C_Q at an H on metal at charge 0, in MHz": {"values": 16, "how_many_of_those_are_of_a_form_that": {"leaves a lasting rearrangement of the film": 6}, "mean": {"r²SCAN": 0.076, "LAK": 0.079, "HSE06": 0.077}, "standard_deviation": {"r²SCAN": 0.015, "LAK": 0.016, "HSE06": 0.015}, "least": {"r²SCAN": 0.028, "LAK": 0.029, "HSE06": 0.029}, "most": {"r²SCAN": 0.097, "LAK": 0.101, "HSE06": 0.099}, "mean_by_the_atom's_neighbours,_or_for_a_hydroxyl's_H_by_its_O's": {"Ga (9 values)": {"r²SCAN": 0.077, "LAK": 0.081, "HSE06": 0.078}, "Ga2 (4 values)": {"r²SCAN": 0.085, "LAK": 0.088, "HSE06": 0.087}}}, "the size of ¹⁷O's C_Q at a hydroxyl's O at charge +2, in MHz": {"values": 8, "how_many_of_those_are_of_a_form_that": {"relaxes to another structure in HSE06": 1, "leaves a lasting rearrangement of the film": 1}, "mean": {"r²SCAN": 6.13, "LAK": 6.15, "HSE06": 6.23}, "standard_deviation": {"r²SCAN": 1.0, "LAK": 0.95, "HSE06": 1.02}, "least": {"r²SCAN": 4.71, "LAK": 4.6, "HSE06": 4.87}, "most": {"r²SCAN": 7.56, "LAK": 7.37, "HSE06": 7.71}}, "the size of ¹⁷O's C_Q at the most changed O within 4 Å at charge 0, in MHz": {"values": 8, "how_many_of_those_are_of_a_form_that": {"leaves a lasting rearrangement of the film": 3}, "mean": {"r²SCAN": 4.27, "LAK": 4.04, "HSE06": 4.43}, "standard_deviation": {"r²SCAN": 1.25, "LAK": 1.2, "HSE06": 1.26}, "least": {"r²SCAN": 2.37, "LAK": 2.21, "HSE06": 2.51}, "most": {"r²SCAN": 5.91, "LAK": 5.61, "HSE06": 6.09}}, "the size of ⁷¹Ga's C_Q at the nearest metal to an H on metal at charge +2, in MHz": {"values": 8, "how_many_of_those_are_of_a_form_that": {"relaxes to another structure in HSE06": 1, "leaves a lasting rearrangement of the film": 1}, "mean": {"r²SCAN": 25.4, "LAK": 25.5, "HSE06": 26.2}, "standard_deviation": {"r²SCAN": 8.1, "LAK": 8.1, "HSE06": 8.2}, "least": {"r²SCAN": 12.5, "LAK": 12.5, "HSE06": 13.2}, "most": {"r²SCAN": 37.4, "LAK": 37.5, "HSE06": 38.4}, "mean_by_the_atom's_neighbours,_or_for_a_hydroxyl's_H_by_its_O's": {"3 O and 1 H (4 values)": {"r²SCAN": 22.5, "LAK": 22.6, "HSE06": 23.3}, "4 O and 1 H (4 values)": {"r²SCAN": 28.2, "LAK": 28.3, "HSE06": 29.0}}}, "the size of ⁷¹Ga's C_Q at the nearest metal to an H on metal at charge 0, in MHz": {"values": 15, "how_many_of_those_are_of_a_form_that": {"leaves a lasting rearrangement of the film": 5}, "mean": {"r²SCAN": 28.9, "LAK": 29.0, "HSE06": 29.7}, "standard_deviation": {"r²SCAN": 8.6, "LAK": 8.7, "HSE06": 8.9}, "least": {"r²SCAN": 16.3, "LAK": 16.1, "HSE06": 16.5}, "most": {"r²SCAN": 42.9, "LAK": 43.0, "HSE06": 44.0}, "mean_by_the_atom's_neighbours,_or_for_a_hydroxyl's_H_by_its_O's": {"3 O and 1 H (6 values)": {"r²SCAN": 30.2, "LAK": 30.2, "HSE06": 30.9}, "4 O and 1 H (9 values)": {"r²SCAN": 28.0, "LAK": 28.2, "HSE06": 28.8}}}}